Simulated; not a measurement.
{"series": "On fluorinated α-Al₂O₃(0001), with 15.3 F per nm², one Al atom takes one Me₂amd after another", "what_changes": "their number", "about": "These values are gathered from the members' own records, and the series may have further members that aren't given here. A pair of members is compared in the methods that have both. The methods disagree on it if two put it in opposite orders, each by more than any stated margin, and it's otherwise too close to tell if one is within that margin. Signs are counted likewise. A percentage is null where the mean size is within the margin. Agreement between methods doesn't show that they're right.", "quantities": [{"quantity": "the energy to take up the last ligand from its acid, in eV", "methods_and_checks": ["A model of a step in thermal atomic layer etching. Materials and reagents are varied systematically, so this pair needn't be a known or workable etch. Each value is the energy of its equation's right side less the left, so a large positive one is a very unfavourable step. What isn't in square brackets is a gas. Each gas is the one written molecule, though some would condense or form dimers, as those of Al and Ga do strongly. Plane-wave PAW DFT, with no zero-point terms. Learned potentials proposed the structures, r²SCAN+rVV10 converged them, and any other method is a single point on those. RPBE has no dispersion term, so can put a state that dispersion binds, as it does a large adsorbed molecule, far too high. This sort missed our check against the temperatures at which chlorosilanes and TiCl₄ begin to etch fluoride powders, which tests only an order. Over 17 cases, the energy of an atom's whole removal from one flat face in r²SCAN+rVV10 put 28 of 38 like pairs (74%) in the measured order, where the mark was 75% and chance gives 50%. Those cases rest on seven slabs, and no other ligand or sort of surface was tested. With two or more ligands on the atom, one search alone can miss a far lower form. "], "members": [{"member": "1", "note": "[surface] + H(Me₂amd) → [Al with 1 Me₂amd] + HF. With 1 Me₂amd, 1 of the surface's own O has changed site. That state's energy includes this, on which the methods can differ much. With 1 Me₂amd, the Al atom has moved 2.5 Å from its site, and is already partly removed. Me₂amd is N,N'-dimethylacetamidinate. Its own record lists a doubt.", "r²SCAN+rVV10": 1.94, "HSE06-D3(BJ)": 1.79, "rev-vdW-DF2": 1.62, "ωB97M-V": 1.81}, {"member": "2", "note": "[Al with 1 Me₂amd] + H(Me₂amd) → [Al with 2 Me₂amd] + HF. With 1 Me₂amd, 1 of the surface's own O has changed site. That state's energy includes this, on which the methods can differ much. With 1 Me₂amd, the Al atom has moved 2.5 Å from its site, and is already partly removed. With 2 Me₂amd, the Al atom has moved 3.0 Å from its site, and is already partly removed. Me₂amd is N,N'-dimethylacetamidinate. Its own record lists a doubt.", "r²SCAN+rVV10": 0.88, "HSE06-D3(BJ)": 0.61, "rev-vdW-DF2": 0.71, "RPBE": 1.35, "ωB97M-V": 0.75}, {"member": "3", "note": "[Al with 2 Me₂amd] + H(Me₂amd) → [Al with 3 Me₂amd] + HF. With 2 Me₂amd, the Al atom has moved 3.0 Å from its site, and is already partly removed. With 3 Me₂amd, the Al atom has moved 5.2 Å from its site, and is already partly removed. Me₂amd is N,N'-dimethylacetamidinate. Its own record lists a doubt.", "r²SCAN+rVV10": 1.61, "HSE06-D3(BJ)": 1.57, "rev-vdW-DF2": 1.55, "ωB97M-V": 1.46}]}, {"quantity": "the energy for the atom to leave with its ligands, in eV", "methods_and_checks": ["A model of a step in thermal atomic layer etching. Materials and reagents are varied systematically, so this pair needn't be a known or workable etch. Each value is the energy of its equation's right side less the left, so a large positive one is a very unfavourable step. What isn't in square brackets is a gas. Each gas is the one written molecule, though some would condense or form dimers, as those of Al and Ga do strongly. Plane-wave PAW DFT, with no zero-point terms. Learned potentials proposed the structures, r²SCAN+rVV10 converged them, and any other method is a single point on those. RPBE has no dispersion term, so can put a state that dispersion binds, as it does a large adsorbed molecule, far too high. This sort missed our check against the temperatures at which chlorosilanes and TiCl₄ begin to etch fluoride powders, which tests only an order. Over 17 cases, the energy of an atom's whole removal from one flat face in r²SCAN+rVV10 put 28 of 38 like pairs (74%) in the measured order, where the mark was 75% and chance gives 50%. Those cases rest on seven slabs, and no other ligand or sort of surface was tested. With two or more ligands on the atom, one search alone can miss a far lower form. "], "members": [{"member": "1", "note": "[Al with 1 Me₂amd] → [vacancy] + AlF₂(Me₂amd). With 1 Me₂amd, 1 of the surface's own O has changed site. That state's energy includes this, on which the methods can differ much. With 1 Me₂amd, the Al atom has moved 2.5 Å from its site, and is already partly removed. Its own record lists a doubt.", "r²SCAN+rVV10": 2.5, "HSE06-D3(BJ)": 2.33, "rev-vdW-DF2": 2.03, "RPBE": 0.71, "ωB97M-V": 2.46}, {"member": "2", "note": "[Al with 2 Me₂amd] → [vacancy] + AlF(Me₂amd)₂. With 2 Me₂amd, the Al atom has moved 3.0 Å from its site, and is already partly removed. Its own record lists a doubt.", "r²SCAN+rVV10": 2.24, "HSE06-D3(BJ)": 2.26, "rev-vdW-DF2": 1.92, "RPBE": 0.14, "ωB97M-V": 2.32}, {"member": "3", "note": "[Al with 3 Me₂amd] → [vacancy] + Al(Me₂amd)₃. With 3 Me₂amd, the Al atom has moved 5.2 Å from its site, and is already partly removed. Its own record lists a doubt.", "r²SCAN+rVV10": 1.36, "HSE06-D3(BJ)": 1.35, "rev-vdW-DF2": 1.05, "ωB97M-V": 1.59}]}, {"quantity": "the energy of the whole removal from this site, in eV", "methods_and_checks": ["A model of a step in thermal atomic layer etching. Materials and reagents are varied systematically, so this pair needn't be a known or workable etch. Each value is the energy of its equation's right side less the left, so a large positive one is a very unfavourable step. What isn't in square brackets is a gas. Each gas is the one written molecule, though some would condense or form dimers, as those of Al and Ga do strongly. Plane-wave PAW DFT, with no zero-point terms. Learned potentials proposed the structures, r²SCAN+rVV10 converged them, and any other method is a single point on those. RPBE has no dispersion term, so can put a state that dispersion binds, as it does a large adsorbed molecule, far too high. This sort missed our check against the temperatures at which chlorosilanes and TiCl₄ begin to etch fluoride powders, which tests only an order. Over 17 cases, the energy of an atom's whole removal from one flat face in r²SCAN+rVV10 put 28 of 38 like pairs (74%) in the measured order, where the mark was 75% and chance gives 50%. Those cases rest on seven slabs, and no other ligand or sort of surface was tested. With two or more ligands on the atom, one search alone can miss a far lower form. "], "members": [{"member": "1", "note": "[surface] + H(Me₂amd) → [vacancy] + AlF₂(Me₂amd) + HF. Its own record lists a doubt.", "r²SCAN+rVV10": 4.44, "HSE06-D3(BJ)": 4.12, "rev-vdW-DF2": 3.65, "RPBE": 2.19, "ωB97M-V": 4.27}, {"member": "2", "note": "[surface] + 2 H(Me₂amd) → [vacancy] + AlF(Me₂amd)₂ + 2 HF. Its own record lists a doubt.", "r²SCAN+rVV10": 5.06, "HSE06-D3(BJ)": 4.67, "rev-vdW-DF2": 4.25, "RPBE": 2.98, "ωB97M-V": 4.89}, {"member": "3", "note": "[surface] + 3 H(Me₂amd) → [vacancy] + Al(Me₂amd)₃ + 3 HF. Its own record lists a doubt.", "r²SCAN+rVV10": 5.79, "HSE06-D3(BJ)": 5.33, "rev-vdW-DF2": 4.93, "RPBE": 4.0, "ωB97M-V": 5.61}], "agreement": {"margin": 0.03, "all methods but RPBE": {"on_each_member's_sign": {"agree": 3, "disagree": 0}, "on_each_pair's_order": {"agree": 3, "disagree": 0}}, "all methods": {"on_each_member's_sign": {"agree": 3, "disagree": 0}, "on_each_pair's_order": {"agree": 3, "disagree": 0}}, "HSE06-D3(BJ) against r²SCAN+rVV10": {"on_each_member's_sign": {"agree": 3, "disagree": 0}, "on_each_pair's_order": {"agree": 3, "disagree": 0}, "mean_difference": -0.39, "mean_absolute_difference_as_percent_of_the_mean_size": 7.7, "mean_absolute_difference_in_changes_between_members_as_percent_of_their_mean_size": 10.4}, "rev-vdW-DF2 against r²SCAN+rVV10": {"on_each_member's_sign": {"agree": 3, "disagree": 0}, "on_each_pair's_order": {"agree": 3, "disagree": 0}, "mean_difference": -0.82, "mean_absolute_difference_as_percent_of_the_mean_size": 16.1, "mean_absolute_difference_in_changes_between_members_as_percent_of_their_mean_size": 5.2}, "ωB97M-V against r²SCAN+rVV10": {"on_each_member's_sign": {"agree": 3, "disagree": 0}, "on_each_pair's_order": {"agree": 3, "disagree": 0}, "mean_difference": -0.173, "mean_absolute_difference_as_percent_of_the_mean_size": 3.4, "mean_absolute_difference_in_changes_between_members_as_percent_of_their_mean_size": 0.7}, "RPBE against r²SCAN+rVV10": {"on_each_member's_sign": {"agree": 3, "disagree": 0}, "on_each_pair's_order": {"agree": 3, "disagree": 0}, "mean_difference": -2.04, "mean_absolute_difference_as_percent_of_the_mean_size": 40.0, "mean_absolute_difference_in_changes_between_members_as_percent_of_their_mean_size": 34.1}}}]}